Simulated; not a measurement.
{"formula": "Ba5Mg2", "space_group": "Ibam", "property": "surface energy and work function", "of": {"face": "(0 2 1)", "termination": "Ba, with Ba at 0.28 Å and BaMg2 at 0.54 Å beneath it as cut"}, "method": {"name": "r²SCAN on a slab", "program": "dft", "known_error": "In our r²SCAN tests on four faces of Fe and Ni, work functions were 0.25 to 1.0 eV too low, and Fe's mean surface energy matched measurement; other magnets' are untested."}, "notes": ["The slab was started in the crystal's magnetic order, and no other was tried at the face.", "The surface stress is rough: in our test on one face of a metal, it went from 0.8 to 1.9 N/m with the mesh and the thickness.", "The cut breaks 10.2 Ba–Ba (4.09 to 4.79 Å) and 10.2 Ba–Mg (3.78 to 4.26 Å) bonds per nm², for the two new faces together.", "The slab is bare and stoichiometric. A learned potential (PET-OMat) chose its cut and starting positions, from which r²SCAN relaxed it. A reconstruction may have been missed, and no other thickness was tried."], "caution": "Some of these results are doubtful; see the notes after them.", "structure": {"cell": {"a": 9.531, "b": 18.475, "c": 8.205}, "sites": [["Ba", "4a", 0, 0, 0.25], ["Ba", "8g", 0, 0.2291, 0.25], ["Ba", "8j", 0.1504, 0.4188, 0], ["Mg", "8j", 0.2366, 0.6238, 0]], "relaxed_in": "r²SCAN", "starting_structure": "a calculated one from the Alexandria database", "slab": {"atoms": 56, "thickness_A": 12.3, "surface_cell": {"a": 9.53, "b": 24.71, "gamma": 90.0}}}, "values": {"surface_energy_J_per_m2": 0.34, "work_function_eV": 2.42, "tensile_surface_stress_averaged_over_directions_N_per_m": 0.3, "outer_atoms_move_out_from_slab_middle_A": {"Ba": -0.22}}, "ground_state": {"method": "r²SCAN", "program": "dft", "energy_above_hull_meV_per_atom": 34, "magnetic_order": "ferromagnetic", "kind_of_order_is_decided_in_this_method": false}, "notes_on_the_results": {"notes": ["The atoms of so soft a crystal can stay where the learned potential left them, with forces under the limit, so the outer atoms' moves are unsure.", "The remaining notes are on the crystal's structure and ground state.", "The magnetic order is undecided, since no other order was obtained on this structure. DFT often gives a metal weak moments that the real one lacks, so this one's may not be real.", "A distortion to a lower symmetry shifts atoms by up to 0.01 Å, which is averaged out in the structure that is given."]}, "run_times": {"this_property": ["The learned potential PET-OMat, first guess at the structure, which DFT may not use (14 atoms): 8 s on 4 vCPUs (AMD EPYC).", "The learned potential PET-OMat, screening and relaxations of candidate slabs, 3 runs (at most 96 atoms): from 48 s (1 face) to 3.3 min (13 faces) on 16 vCPUs, summing to 5.0 min.", "r²SCAN relaxation in a fixed cell, 5 runs (spin-polarised, cell with vacuum): from 4.7 min (28 atoms, 20 k-points, 4 steps) to 46 min (56 atoms, 8 k-points, 6 steps) on 16 vCPUs, summing to 90 min.", "r²SCAN single point, 9 runs (spin-polarised): from 3.7 min (14 atoms, 392 k-points) to 31 min (56 atoms, 18 k-points, cell with vacuum) on 16 vCPUs, summing to 89 min.", "Together these used 49 vCPU-hours.", "These runs were for 5 cuts of its faces together."]}}